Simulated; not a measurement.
{"formula": "BaCr(PO4)2", "space_group": "C2/m", "property": "band gap and magnetic moments under pressure", "method": {"name": "r²SCAN+U (U = 1 eV on Cr), from cells of slightly less and more volume with the shape and atoms relaxed, at 0 K", "program": "dft", "known_error": "In our tests of r²SCAN on nine mostly stiff crystals without moments, the gap's dE/d ln V was on average 1.0 eV from the measured one and its dE/dP 7 meV per GPa, though a soft crystal's error per GPa can be many times that, and those tests say nothing of a magnet's slopes."}, "notes": ["The remaining notes are on the crystal's structure and ground state.", "r²SCAN+U can choose the wrong magnetic order, or give one to a crystal that really has none."], "caution": "The crystal's structure or ground state is in some doubt; see the notes after the results.", "structure": {"cell": {"a": 7.968, "b": 5.172, "c": 7.744, "beta": 95.67}, "sites": [["Ba", "2a", 0, 0, 0], ["Cr", "2c", 0, 0, 0.5], ["P", "4i", 0.373, 0, 0.7012], ["O", "4i", 0.2302, 0, 0.5504], ["O", "4i", 0.3167, 0, 0.8822], ["O", "8j", 0.0194, 0.2556, 0.3201]], "relaxed_in": "r²SCAN+U (U = 1 eV on Cr)", "starting_structure": "a calculated one, made by putting other elements into a structure from the Materials Project or the Crystallography Open Database and relaxing it with the learned potential PET-OMat"}, "values": {"gap_slope_with_pressure_meV_per_GPa": 25.0, "gap_slope_with_log_volume_eV": -1.6, "least_direct_gap_slope_with_log_volume_eV": -1.24, "log_moment_slope_with_log_volume": 0.4, "hydrostatic_bulk_modulus_GPa": 63.9}, "ground_state": {"method": "r²SCAN+U", "program": "dft", "energy_above_hull_meV_per_atom": 7, "band_gap_eV": 0.18, "magnetic_order": "ferromagnetic", "kind_of_order_is_decided_in_this_method": false}, "notes_on_the_results": {"notes": ["With 1% less and more volume (steps of 0.01 in ln V), and the shape and atoms relaxed, in the same magnetic order, the pressure changes by +0.65 and −0.63 GPa, which is a bulk modulus of 63.9 GPa. Each 1% of volume changes a by 0.51%, b by 0.07% and c by 0.38%, and the angles too.", "The r²SCAN+U gap changes by +15 meV when squeezed and by −17 meV when stretched, so dE/d ln V is −1.60 eV and dE/dP is 25.0 meV per GPa.", "The least direct gap changes by +12 meV when squeezed and by −13 meV when stretched, so its dE/d ln V is −1.24 eV and its dE/dP is 19.4 meV per GPa.", "The integral of the spin density's size, which is 0.22 μB per atom, changes by −0.38% when squeezed and by +0.42% when stretched, so d ln m/d ln V is 0.40. The net moment doesn't change.", "The remaining notes are on the crystal's structure and ground state.", "The magnetic order is undecided, since the lowest states are too close to rank with confidence.", "In our tests on oxides of tetravalent or pentavalent Cr, so narrow a gap in r²SCAN with a U was typically a quarter of HSE06's. So it may be several times too narrow, though the only one that we could set against measurement was too wide."]}, "run_times": {"this_property": ["r²SCAN+U relaxation in a fixed cell, 7 runs (12 atoms, 256 k-points, spin-polarised): from 19 s (2 steps) to 47 s (6 steps) on 16 vCPUs (AMD EPYC), summing to 3.8 min.", "r²SCAN+U single point with band energies, 3 runs (12 atoms, 256 k-points, bands at 221 k-points, spin-polarised): 27 to 31 s each on 16 vCPUs (AMD EPYC), summing to 87 s.", "Together these used 83 vCPU-minutes."]}}